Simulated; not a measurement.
{"formula": "KPbScCl6", "space_group": "P-31c", "property": "electric field gradients and quadrupole couplings", "method": {"name": "r²SCAN+rVV10", "program": "dft", "known_error": "In our tests on 74 crystals, 83 quadrupole couplings of various elements lay typically 10% from the measured ones, and within 25% four times in five, though small ones can be far off."}, "notes": ["The gradients are for atoms at rest. Vzz is the tensor's principal value of largest size. A coupling is the size of eQVzz/h, for the isotope's tabulated quadrupole moment Q (Stone, IAEA, INDC(NDS)-0833, 2021).", "Spin–orbit coupling is left out, which can move the gradients at and beside Pb. In our tests it moved some heavy elements' by next to nothing, and Bi's in Bi₂Se₃ by over half.", "We haven't compared a gradient at Pb with measurement, so the known error doesn't cover it.", "The remaining notes are on the crystal's structure and ground state.", "The gap of a halide in r²SCAN+rVV10 is typically 25 to 35% too narrow, by our tests.", "With spin–orbit coupling a gap in r²SCAN+rVV10 is usually too narrow, so it needn't be nearer the real one than the gap without."], "structure": {"cell": {"a": 7.09, "c": 12.414}, "sites": [["K", "2b", 0, 0, 0], ["Pb", "2c", "1/3", "2/3", 0.25], ["Sc", "2d", "2/3", "1/3", 0.25], ["Cl", "12i", 0.041, 0.3862, 0.6331]], "relaxed_in": "r²SCAN+rVV10", "starting_structure": "a calculated one from the Alexandria database"}, "values": {"sites": {"K": {"Vzz_1e21_V_per_m2": 0.3, "asymmetry": 0.0, "isotope": "39K", "quadrupole_coupling_size_MHz": 0.436, "highest_NQR_line_MHz": 0.218}, "Pb": {"Vzz_1e21_V_per_m2": 7.52, "asymmetry": 0.0}, "Sc": {"Vzz_1e21_V_per_m2": -0.016, "asymmetry": 0.0, "isotope": "45Sc", "quadrupole_coupling_size_MHz": 0.086, "highest_NQR_line_MHz": 0.018}, "Cl": {"Vzz_1e21_V_per_m2": -5.52, "asymmetry": 0.47, "Vzz_axis": "at 87° to its shortest bond (to Sc)", "isotope": "35Cl", "quadrupole_coupling_size_MHz": 10.9, "highest_NQR_line_MHz": 5.65}}}, "ground_state": {"method": "r²SCAN+rVV10", "program": "dft", "energy_above_hull_meV_per_atom": 28, "magnetic_order": "none"}, "notes_on_the_results": {"notes": ["By Löwdin's projections, Cl's p orbital along the axis of Vzz holds 1.91 electrons, and the two across it 1.81 each on average. These counts move charge from anions to cations, so they compare only between sites with like neighbours, and to about 0.03 electron. In our tests an imbalance of under 0.2 electron followed the gradient poorly."]}, "run_times": {"this_property": ["r²SCAN+rVV10 single point with electric field gradients (18 atoms, 75 k-points): 32 s on 4 vCPUs (Intel Xeon).", "r²SCAN+rVV10 single point (18 atoms, 75 k-points): 39 s on 4 vCPUs (Intel Xeon).", "Together these used 4.7 vCPU-minutes."]}}